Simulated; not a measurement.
{"formula": "MgCoGe2", "space_group": "Cmcm", "property": "plasma frequency and Fermi velocity", "method": {"name": "r²SCAN", "program": "The DFT code and BoltzTraP2 26.3.1", "known_error": "In our tests on 28 metals, its plasma frequencies missed the measured ones by 13% in the median and were mostly too high, most of all in the magnets Fe and FeSn, at 1.7 and 2.6 times the measured."}, "notes": ["BoltzTraP2 interpolated the bands from 1876 irreducible k-points. The sums over the Fermi surface are at 300 K, without spin–orbit coupling. The plasma frequency is Drude's, unscreened. All electrons are taken to have one mean free path λ, which isn't calculated. Correlations that make electrons heavier are left out.", "The remaining notes are on the crystal's structure and ground state.", "r²SCAN puts the magnetic metals Cr, Fe and Co too low in energy beside many of their compounds, so one that has been made can seem unstable, most of all where that element is among its competing phases."], "structure": {"cell": {"a": 3.641, "b": 9.208, "c": 7.182}, "sites": [["Mg", "4c", 0, 0.0626, 0.25], ["Co", "4c", 0, 0.7827, 0.25], ["Ge", "8f", 0, 0.3528, 0.0446]], "relaxed_in": "r²SCAN", "starting_structure": "a calculated one from the Alexandria database"}, "values": {"plasma_frequency_eV": 3.94, "rms_fermi_velocity_1e5_m_per_s": 5.14, "resistivity_times_mean_free_path_1e-16_ohm_m2": 17.4, "lowest_plasma_frequency_eV": 3.5, "highest_plasma_frequency_eV": 4.17, "resistivity_times_mean_free_path_along_best_axis_1e-16_ohm_m2": 15.1, "resistivity_times_mean_free_path_along_worst_axis_1e-16_ohm_m2": 21.1}, "ground_state": {"method": "r²SCAN", "program": "dft", "energy_above_hull_meV_per_atom": 63, "magnetic_order": "none"}, "notes_on_the_results": {"notes": ["The plasma frequency is 4.17 eV along a, 4.13 along c and 3.50 along b, with a root mean square of 3.94. On their own k-mesh, these sums have 0.34 states per eV and atom at the Fermi level.", "The resistivity times λ is 15.1 × 10⁻¹⁶ Ω m² along c, 16.9 along a and 21.1 along b, with a harmonic mean of 17.4."]}, "run_times": {"this_property": ["r²SCAN single point with band energies (8 atoms, 432 k-points, bands at 120 k-points): 17 s on 4 vCPUs (AMD EPYC).", "r²SCAN single point with band energies, 6 runs (8 atoms, 432 k-points): from 10 s (bands at 283 k-points) to 22 s (bands at 1,876 k-points) on 16 vCPUs (AMD EPYC), summing to 86 s.", "BoltzTraP2, band interpolation and Boltzmann transport, 4 runs (8 atoms, 5 bands): from 7 s (120 irreducible k-points) to 19 s (1,876 irreducible k-points) on 4 vCPUs (AMD EPYC), summing to 43 s.", "Together these used 27 vCPU-minutes."]}}